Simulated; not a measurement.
{"material": "amorphous Si₉₂B₈ oxynitride with 91% N", "family": "silicate glasses and oxynitrides", "design": {"base": "Si", "second": "B", "second_percent": 8, "third": null, "third_percent": 0, "fourth": null, "fourth_percent": 0, "nitrogen": 91}, "nominal_atomic_percent": {"B": 3.41, "N": 52.23, "O": 5.17, "Si": 39.2}, "method": "One cell of this glass, which learned potentials quenched from the melt and DFT then relaxed. One cell's values scatter about the glass's. Springs kept the hot anions from pairing. So fast a quench leaves more disorder than a real glass has, and the composition may really crystallise or unmix. VASP then calculated the cells in r²SCAN+rVV10 at one k-point, without spin. A cell counts as relaxed if no force is over 0.15 eV/Å. A learned potential proposes how the ions follow a strain or a field, and directions in which it slides are pinned. That can leave one cell's modulus a fifth too high. The moduli are Voigt's averages, an upper bound. Neighbours are counted within 1.32 times the cation's usual distance to its three nearest anions, and their means are over the cations. The mean bond length averages each kind of bond's median. The formation energy is from the elements' crystals and molecules, whose runs had their own cutoff and k-meshes, with no correction. The electrons' responses are plain r²SCAN's. The spectrum is of independent electrons on a finer mesh, with the empty bands raised by HSE06's shift. Tauc's line is fitted where α is 30,000 to 200,000 per cm, and no gap is given where it ends well below the cells' lowest transitions. The index is at 633 nm, from ε∞ in a finite field, with that spectrum's dispersion.", "check_against_measurements": {"summary": "Against measurements on dense films and bulk glasses of oxides and oxynitrides, this method's mean error, and its root-mean-square error in a change, were: density 1% low and 5% (45 cases); Young's modulus 18% low and 21% (29 cases); index 1% high and 3% (34 cases); dielectric constant κ 3% low and 37% (76 cases); Tauc gap 13% low and 23% (31 cases, and 1 with no value). Over amorphous materials of all sorts, they were 1% high and 2% for 50 bond lengths, and 1% high and 13% for 53 coordination numbers. No formation energy or thermal conductivity was compared.", "properties": {"density": {"bar": "met", "least_change_taken_as_resolved": "12%"}, "Young's modulus": {"bar": "missed, with an error in a change of 21% (23% among films), against a bar of 11% and 64% for predicting no change", "least_change_taken_as_resolved": "26%"}, "refractive index": {"bar": "missed, with an error in a change of 4.1% among films, against a bar of 3.5% and 19% for predicting no change", "least_change_taken_as_resolved": "7%"}, "dielectric constant κ": {"bar": "missed, with an error in a change of 37% (45% among films), against a bar of 15% and 90% for predicting no change", "least_change_taken_as_resolved": "57%"}, "Tauc gap": {"bar": "missed, with an error in a change of 23%, against a bar of 9% and 39% for predicting no change", "least_change_taken_as_resolved": "26%"}, "mean bond length": {"bar": "missed, with an error in a change of 2.7% among films, against a bar of 2% and 22% for predicting no change", "least_change_taken_as_resolved": "4%"}, "mean coordination number": {"bar": "missed, with an error in a change of 13% (15% among films), against a bar of 10% and 69% for predicting no change", "least_change_taken_as_resolved": "17%"}}}, "atoms_in_the_cell": {"B": 4, "N": 54, "O": 5, "Si": 40}, "density_g_per_cm3": 2.91, "youngs_modulus_gpa": 219.061, "mean_coordination": 3.864, "mean_bond_length_angstrom": 1.716, "formation_energy_ev_per_atom": -1.129, "bulk_modulus_gpa": 139.086, "shear_modulus_gpa": 88.51, "hse06_gap_between_levels_at_gamma_ev": 0.168, "failures": ["It gave no response to a field. Its gap in r²SCAN is under 0.25 eV, which is too narrow for a finite field."], "structure_from_the_learned_potential": {"cubic_cell_side_angstrom": 10.448, "positions_angstrom": {"B": [[2.514, 0.975, 8.718], [5.035, 8.723, 9.78], [7.834, 6.289, 4.506], [6.945, 2.673, 9.066]], "N": [[2.437, 2.071, 9.742], [2.219, 3.028, 4.732], [6.966, 6.395, 10.209], [6.999, 3.949, 9.784], [1.947, 8.079, 2.74], [9.383, 9.362, 5.686], [6.989, 0.1, 1.997], [2.277, 6.998, 8.169], [5.558, 1.709, 0.692], [3.701, 9.061, 6.602], [8.741, 3.313, 7.023], [5.986, 4.921, 6.707], [7.447, 0.729, 6.2], [6.631, 8.535, 6.682], [2.602, 1.153, 7.142], [5.888, 9.126, 0.247], [0.48, 3.633, 1.005], [3.319, 3.662, 7.383], [5.524, 7.28, 2.059], [5.924, 2.681, 8.038], [8.658, 5.039, 1.395], [4.424, 8.308, 8.706], [7.126, 8.994, 4.052], [0.399, 5.111, 6.404], [0.343, 6.402, 1.123], [9.813, 9.815, 8.645], [6.402, 6.49, 4.435], [8.661, 2.199, 1.868], [2.315, 10.069, 9.19], [5.94, 2.667, 2.875], [7.285, 3.051, 5.1], [9.59, 10.114, 2.99], [3.198, 3.06, 2.11], [3.902, 10.192, 2.109], [3.156, 6.837, 0.495], [9.001, 6.517, 3.662], [4.81, 1.854, 5.638], [5.017, 4.721, 1.156], [7.848, 1.619, 9.26], [4.639, 4.239, 4.547], [4.579, 5.262, 9.003], [10.101, 1.469, 5.092], [9.642, 4.985, 9.233], [1.34, 9.206, 7.035], [10.222, 0.606, 0.254], [8.391, 5.548, 5.588], [8.227, 8.031, 1.579], [9.934, 3.768, 3.769], [1.817, 10.151, 4.507], [3.181, 5.694, 3.073], [4.233, 8.384, 4.172], [0.915, 1.679, 2.517], [2.138, 7.069, 5.472], [1.933, 4.818, 9.608]], "O": [[10.166, 7.356, 7.35], [0.953, 8.658, 0.315], [0.691, 3.044, 8.056], [5.344, 0.207, 7.88], [0.827, 5.705, 3.844]], "Si": [[5.301, 9.117, 7.392], [10.148, 8.963, 7.169], [8.206, 5.086, 10.166], [2.147, 3.409, 8.686], [10.382, 10.264, 4.552], [4.832, 3.02, 1.592], [9.929, 0.977, 1.896], [3.076, 6.048, 9.376], [5.223, 5.698, 5.382], [7.005, 1.774, 1.852], [9.226, 6.596, 1.985], [1.665, 7.505, 1.158], [1.121, 6.6, 6.849], [5.805, 5.112, 10.152], [3.206, 2.463, 6.138], [3.032, 9.372, 3.258], [8.054, 9.398, 2.683], [4.938, 4.099, 7.781], [4.214, 6.137, 1.764], [5.809, 7.9, 3.671], [8.536, 2.038, 5.791], [5.936, 1.365, 6.915], [0.647, 2.525, 4.099], [5.332, 0.047, 1.332], [0.461, 5.034, 0.022], [9.042, 0.642, 9.449], [6.717, 7.659, 0.871], [2.012, 6.723, 3.801], [0.715, 9.898, 9.827], [9.923, 5.305, 4.709], [2.345, 10.179, 6.15], [3.751, 7.581, 5.611], [10.057, 4.195, 7.654], [3.196, 4.022, 3.625], [2.691, 8.677, 8.105], [1.804, 2.538, 1.211], [5.715, 2.885, 4.523], [7.533, 4.293, 6.253], [9.515, 3.693, 2.084], [7.594, 9.471, 5.688]]}}, "structure_relaxed_by_dft": {"cubic_cell_side_angstrom": 10.456, "positions_angstrom": {"B": [[2.516, 0.982, 8.714], [5.054, 8.714, 9.791], [7.852, 6.307, 4.516], [6.939, 2.66, 9.09]], "N": [[2.435, 2.071, 9.747], [2.218, 3.038, 4.734], [6.971, 6.397, 10.213], [7.016, 3.944, 9.796], [1.927, 8.093, 2.736], [9.392, 9.38, 5.686], [6.993, 0.102, 2.001], [2.289, 6.993, 8.17], [5.546, 1.708, 0.721], [3.706, 9.055, 6.597], [8.746, 3.308, 7.044], [5.988, 4.938, 6.721], [7.444, 0.754, 6.196], [6.68, 8.572, 6.715], [2.594, 1.151, 7.136], [5.895, 9.123, 0.258], [0.478, 3.638, 1.015], [3.316, 3.667, 7.383], [5.547, 7.277, 2.077], [5.927, 2.69, 8.044], [8.653, 5.048, 1.417], [4.455, 8.313, 8.706], [7.141, 9.015, 4.051], [0.347, 5.148, 6.417], [0.351, 6.396, 1.14], [9.828, 9.851, 8.631], [6.417, 6.538, 4.474], [8.677, 2.198, 1.852], [2.31, 10.077, 9.173], [5.974, 2.693, 2.864], [7.291, 3.036, 5.107], [9.603, 10.132, 2.995], [3.201, 3.079, 2.117], [3.912, 10.197, 2.124], [3.16, 6.848, 0.5], [9.04, 6.533, 3.689], [4.809, 1.869, 5.637], [5.028, 4.739, 1.162], [7.804, 1.57, 9.279], [4.661, 4.257, 4.53], [4.574, 5.254, 9.023], [10.119, 1.47, 5.111], [9.645, 4.992, 9.253], [1.347, 9.19, 7.03], [10.232, 0.594, 0.255], [8.387, 5.477, 5.551], [8.246, 8.036, 1.585], [9.928, 3.75, 3.772], [1.82, 10.146, 4.513], [3.194, 5.719, 3.083], [4.225, 8.398, 4.177], [0.921, 1.684, 2.529], [2.116, 7.085, 5.468], [1.93, 4.822, 9.619]], "O": [[10.161, 7.374, 7.364], [0.951, 8.622, 0.252], [0.698, 3.065, 8.043], [5.338, 0.209, 7.864], [0.857, 5.647, 3.851]], "Si": [[5.303, 9.123, 7.39], [10.145, 8.983, 7.173], [8.207, 5.095, 10.187], [2.154, 3.415, 8.695], [10.397, 10.276, 4.553], [4.833, 3.05, 1.591], [9.948, 0.979, 1.898], [3.075, 6.046, 9.393], [5.234, 5.697, 5.382], [7.028, 1.776, 1.834], [9.244, 6.607, 1.988], [1.66, 7.509, 1.151], [1.12, 6.632, 6.863], [5.813, 5.108, 10.155], [3.19, 2.466, 6.143], [3.02, 9.378, 3.269], [8.073, 9.409, 2.678], [4.932, 4.108, 7.791], [4.22, 6.158, 1.764], [5.812, 7.932, 3.678], [8.578, 2.034, 5.813], [5.929, 1.382, 6.923], [0.654, 2.518, 4.105], [5.343, 0.033, 1.33], [0.464, 5.033, 0.029], [9.048, 0.651, 9.456], [6.738, 7.658, 0.874], [1.994, 6.727, 3.786], [0.715, 9.9, 9.824], [9.946, 5.279, 4.702], [2.358, 10.188, 6.149], [3.746, 7.577, 5.606], [10.046, 4.201, 7.691], [3.19, 4.042, 3.629], [2.715, 8.67, 8.112], [1.804, 2.544, 1.221], [5.708, 2.877, 4.512], [7.515, 4.269, 6.298], [9.521, 3.692, 2.081], [7.608, 9.497, 5.675]]}}, "run_times": ["melt and quench on the learned potential PET-MAD-S 1.6, 2 runs (101 atoms): 3,830 to 3,901 s each on 4 vCPUs (AMD EPYC).", "r²SCAN+rVV10 relaxation in VASP, 6 runs (99 to 103 atoms): 183 to 638 s each on 16 vCPUs (AMD EPYC, Intel Xeon).", "r²SCAN response to a field in VASP, 3 runs (99 to 103 atoms): 430 to 1,453 s each on 16 vCPUs (AMD EPYC, Intel Xeon).", "r²SCAN+rVV10 force constants in VASP, 3 runs (99 to 103 atoms): 530 to 548 s each on 16 vCPUs (AMD EPYC).", "r²SCAN+rVV10 elastic constants in VASP, 6 runs (99 to 103 atoms): 567 to 1,133 s each on 16 vCPUs (AMD EPYC).", "HSE06 levels in VASP, 4 runs (99 to 103 atoms): 83 to 512 s each on 16 vCPUs (AMD EPYC, Intel Xeon).", "r²SCAN optical spectrum in VASP, 4 runs (99 to 103 atoms): 350 to 686 s each on 16 vCPUs (AMD EPYC, Intel Xeon).", "melt and quench on the learned potential PET-MAD-S 1.6 (with VASP's single points, to correct its pressure), 4 runs (99 to 103 atoms): 4,778 to 8,106 s each on 4 vCPUs (AMD EPYC, Intel Xeon).", "r²SCAN response to a field in VASP, with no result: 245 s on 16 vCPUs (AMD EPYC)."]}